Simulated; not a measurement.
{"series": "The size of Sc on a site of Ni in metals", "what_changes": "the host", "about": "These values are gathered from the members' own records, and the series may have further members that aren't given here. A pair of members is compared in the methods that have both. The methods disagree on it if two put it in opposite orders, each by more than any stated margin, and it's otherwise too close to tell if one is within that margin. Signs are counted likewise. A percentage is null where the mean size is within the margin. Agreement between methods doesn't show that they're right.", "quantities": [{"quantity": "the relaxation volume, in Å³", "methods_and_checks": ["Plane-wave PAW DFT, from supercells' stresses, with each method on its own lattice. On about 4×4×4 k-points the main method (PBEsol, or RPBE in Fe, Co and Ni) missed 63 measured volumes of solutes and vacancies in elemental metals by just over 25% of their mean size on average, with every clear sign right, which narrowly fails a mark that was set beforehand. It was worst in iron and for both vacancies that were checked, whose contractions came out about twice the measured ones. No compound was checked. The series' departures from straight lines depend on the k-mesh, and are unsure."], "members": [{"member": "B2 NiAl", "PBEsol": 13.6, "r²SCAN": 14.3, "RPBE": 14.8}, {"member": "fluorite-type NiSi2", "PBEsol": 19.8, "r²SCAN": 22.3, "RPBE": 21.9}, {"member": "orthorhombic NiSi", "PBEsol": 13.0, "r²SCAN": 14.1, "RPBE": 14.4}], "agreement": {"margin": 0.7, "all methods": {"on_each_member's_sign": {"agree": 3, "disagree": 0}, "on_each_pair's_order": {"agree": 2, "disagree": 0, "too_close_to_tell": 1}}, "r²SCAN against PBEsol": {"on_each_member's_sign": {"agree": 3, "disagree": 0}, "on_each_pair's_order": {"agree": 2, "disagree": 0, "too_close_to_tell": 1}, "mean_difference": 1.43, "mean_absolute_difference_as_percent_of_the_mean_size": 9.3, "mean_absolute_difference_in_changes_between_members_as_percent_of_their_mean_size": 26.5}, "RPBE against PBEsol": {"on_each_member's_sign": {"agree": 3, "disagree": 0}, "on_each_pair's_order": {"agree": 2, "disagree": 0, "too_close_to_tell": 1}, "mean_difference": 1.57, "mean_absolute_difference_as_percent_of_the_mean_size": 10.1, "mean_absolute_difference_in_changes_between_members_as_percent_of_their_mean_size": 13.2}}}]}